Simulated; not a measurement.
{"property": "capture of carriers at a defect's level", "host": "wurtzite ZnO", "formula": "ZnO", "space_group": "P6_3mc", "defect": "Pb on a site of Zn", "symbol": "Pb_Zn", "level": "(+2/+1)", "series": ["Capture at the levels of Pb_Zn in wurtzite ZnO", "Capture at the (+2/+1) level of Pb_Zn in wurtzite ZnO, alone and with a neighbouring defect", "Capture at the (+2/+1) level of defects on a site of Zn in wurtzite ZnO", "Capture at the (+2/+1) level of Pb on a cation's site, in several hosts"], "method": "Every value is calculated by DFT, and not measured, in our plane-wave PAW DFT code. Each is under its method's name: the screened hybrid HSE06; DD-r²SCAN, which is r²SCAN with a share of 1/ε∞ = 0.229 of unscreened exact exchange; the middle-range hybrid HISS; or plain r²SCAN, whose gap is too narrow. The cell has 140 sites, on r²SCAN's lattice, with one mean-value k-point and smooth cutoffs centred on 510 eV (HSE06 and HISS) and 540 eV (DD-r²SCAN and r²SCAN). Each charge's start came from a search of many sites, shapes and spins in r²SCAN and HSE06. HSE06 relaxed those starts. To find two states that a downhill path joins, one charge's structure is then given the other charge and relaxed. Each method relaxed both states at those spins, and followed each along the line through the minima, with closed shells kept unpolarised. Lower electronic states were searched for at both minima's structures, and not at the other points. The points take a looser SCF tolerance than the default, which moved a test's energy by under 0.2 meV. Where the carrier leaves its orbital on the defect, the difference of the two curves is extended as a straight line. Levels have Kumagai and Oba's correction (Phys. Rev. B 89, 195205), and count from that method's own band edges. The ions beyond the cell are added, as a second vibration that a point charge displaces, to the relaxation energies, Huang–Rhys factors, light, barriers and cross-sections. Cross-sections follow Alkauskas, Yan and Van de Walle (Phys. Rev. B 90, 075202), on each method's anharmonic curves. All take HSE06's electron–phonon coupling with the bands within 26 meV of the edge, uncorrected for the cell's charge, and a point charge's Sommerfeld factor at HSE06's harmonic mean mass. That analysis is by our own code. There is no spin–orbit coupling, dispersion term, vibrational entropy or narrowing of the gap by vibrations.", "lab_check": {"result": "This kind missed most of the marks that were set before it was compared with measurements. Only its levels passed. The figures are HSE06's, mostly for Si, Ge and GaN, and no gate oxide or silicon nitride was checked.", "levels": "Passed in HSE06 and DD-r²SCAN, and missed in the other two. 55 of 57 were found, and missed by 0.13 eV on average (10% of the gap), and by up to 0.67. DD-r²SCAN's missed by 0.13, HISS's by 0.18 and r²SCAN's by 0.28. Differences within a host missed by 0.14 eV, which is 90% of their mean size, though those over 0.2 eV had the right sign in 93% of pairs. The only three in oxides (Ga₂O₃ and ZnO) were all about 0.4 eV too shallow (34 to 71% of their depth). HSE06's gaps of GaN and AlN are 8% too narrow, and the other hybrids' 5 to 16% too wide. Oxides' gaps may be further off.", "relaxation_energies": "Missed. 20 were too large by 0.17 eV on average (53% of the measured mean), as an offset and not a factor, and the other hybrids' were larger still. In GaN about 0.07 eV of that comes from how the measured ones are defined. Changes within a host were good to 28%, and those over 0.1 eV had the right sign in 96% of pairs. Ten phonon energies were 37% too low, largely as they leave out the ions beyond the cell.", "light": "Missed. All 16 energies were too low, by 0.45 eV on average (17%; DD-r²SCAN's missed by 12% and HISS's by 11%) and by up to 1.3 in ZnO, though changes over 0.2 eV within a host all had the right sign. Ten widths in GaN were within 11% on average, but their order was unreliable.", "cross_sections": "Missed badly. 30 of 44 got a value. The 16 that release under three times their relaxation energy were off by a median factor of 10, and by up to 10⁵. The other 14 were off by a median factor of about 6,000, and by up to 10¹⁰ or more, nearly all too low, as were all 7 at attractive centres.", "barriers": "Missed. The cross-sections' own had a value for only 11, which missed by 0.02 eV on average, or as much as their size. Of the 16 classical barriers on the curves, 8 were under 0.1 eV, and the rest were 0.12 to 2.3 eV. So a high barrier or a small cross-section here doesn't show that the real capture is slow."}, "known_error": "A random sample, of 69 levels of 25 defects, was repeated in HSE06 in a cell about twice as large, at one k-point. In gaps over 2 eV the levels moved by 0.3% of the gap on average, the relaxation energies by 1.5% of their mean and the barriers by 5% of theirs. In narrower gaps those were 1.3%, 7% and 27%, the last mostly in a few cases. Cross-sections typically moved under twofold, but at worst by over 10⁵ (in Ge). By the later, fuller set of those repeats, about one in nine distances between the minima, and one in seven Huang–Rhys factors, moved by 10% or more. Searching 26 crossings in all coordinates changed their barriers by about 20% of their mean, and lowered 5 by over 0.1 eV. In a small cell, VASP's HSE06 repeated 172 sums of the two relaxation energies to 0.3% of their mean in the wider gaps, and to 0.5% in the narrower. In one more it ended in another electronic state, and was 55% higher. A barrier that rests on an extended curve is rough. Searching 47 defects again, with three times the random moves, found a state that was over 0.1 eV lower at 5 of their 154 stable charges (3%), all in oxides.", "definitions": "Q is the mass-weighted distance along the straight line from the higher charge's minimum (x = 0) to the lower's (x = 1). A charge's relaxation energy is its energy at the other's structure above its own minimum. Its phonon energy is from the cell's curvature along Q about that minimum, and its Huang–Rhys factor counts the phonons in its relaxation. A barrier on the curves is the least classical energy at which the two states meet, with the carrier at its band's edge. Tunnelling or a crossing off the line can make a real activation energy far lower, and a repulsive centre's field adds to it. Marcus's is (released − λ)²/4λ, for the mean relaxation energy λ, where the two are within twofold. A capture is inverted if it releases more than the final charge's relaxation energy. Light's energies are vertical ones, between the level and that band's edge. They're given where they lie in the gap and both charges keep the carrier on the defect, and don't show that it glows. A width is at half height, for a Gaussian. It takes one vibration along the line for all those in the cell, and so is narrower than they would give wherever soft and stiff ones both take part. A cross-section is for direct capture by many phonons alone, into one final structure, and is the coefficient over √(3kT/m), with the density-of-states mass. It leaves out capture through excited or hydrogen-like states, other vibrations, Auger capture and light, so a real one can be far larger. The carrier is taken to be in its band, though many oxides trap holes by themselves. A host's atom between the sites, with an empty site beside it, has sometimes just swung aside by about 1 Å, with its bonds whole. A small v is a vacancy.", "band_gap_eV": {"HSE06": 2.54, "DD-r²SCAN": 3.35, "HISS": 3.46, "r²SCAN": 1.26}, "level_above_valence_band_eV": {"HSE06": 1.09, "DD-r²SCAN": 1.46, "HISS": 1.65, "r²SCAN": 0.14}, "distance_between_the_minima_u½Å": {"HSE06": 1.78, "DD-r²SCAN": 1.78, "HISS": 1.7, "r²SCAN": 1.8}, "longest_move_of_an_atom_Å": {"HSE06": 0.18, "DD-r²SCAN": 0.18, "HISS": 0.18, "r²SCAN": 0.18}, "part_of_each_relaxation_energy_from_ions_beyond_the_cell_eV": 0.21, "states": [{"charge": 2, "net_spin_μB": 0, "structure_in_HSE06": "One Pb lies on a 4-fold site of Zn, with 4 O at 2.05 to 2.08 Å.", "relaxation_energy_eV": {"HSE06": 0.89, "DD-r²SCAN": 0.96, "HISS": 1.06, "r²SCAN": 0.65}, "phonon_energy_meV": {"HSE06": 46, "DD-r²SCAN": 48, "HISS": 54, "r²SCAN": 38}, "Huang_Rhys_factor": {"HSE06": 18.0, "DD-r²SCAN": 19.0, "HISS": 19.0, "r²SCAN": 15.0}}, {"charge": 1, "net_spin_μB": 1, "structure_in_HSE06": "One Pb lies on a 4-fold site of Zn, with 4 O at 2.17 to 2.19 Å.", "relaxation_energy_eV": {"HSE06": 0.84, "DD-r²SCAN": 0.91, "HISS": 0.99, "r²SCAN": 0.69}, "phonon_energy_meV": {"HSE06": 40, "DD-r²SCAN": 42, "HISS": 47, "r²SCAN": 35}, "Huang_Rhys_factor": {"HSE06": 19.0, "DD-r²SCAN": 20.0, "HISS": 20.0, "r²SCAN": 17.0}}], "electron_capture": {"reaction": "Pb_Zn(+2) + e⁻ → Pb_Zn(+1)", "centre": "attractive", "energy_released_eV": {"HSE06": 1.45, "DD-r²SCAN": 1.89, "HISS": 1.81, "r²SCAN": 1.12}, "barrier_rests_on_an_extended_curve_in": "HSE06, DD-r²SCAN, HISS and r²SCAN", "barrier_on_the_curves_eV": {"r²SCAN": 0.08}, "Marcus's_barrier_eV": {"HSE06": 0.1, "DD-r²SCAN": 0.25, "HISS": 0.15, "r²SCAN": 0.07}, "emitted_light_eV": {"HSE06": 0.62, "DD-r²SCAN": 0.98, "HISS": 0.82, "r²SCAN": 0.43}, "its_width_at_0_K_eV": {"HSE06": 0.45, "DD-r²SCAN": 0.48, "HISS": 0.51}, "absorbed_light_that_frees_the_carrier_eV": {"HSE06": 2.34, "DD-r²SCAN": 2.85, "HISS": 2.88}, "doubts_on_the_cross_section": "A value over 1.7e-13 cm² passes what s-wave scattering allows at 300 K, so it only shows that the capture is very fast.", "direct_multiphonon_cross_section_at_300_K_cm²": {"HSE06": 2e-13, "DD-r²SCAN": 4.4e-15, "HISS": 4.6e-14, "r²SCAN": 8.4e-13}, "its_range_among_the_hybrids_in_decades": 1.7, "in_HSE06": {"coupling_eV_per_u½Å": 0.26, "coupling_taken_at": "Pb_Zn(+1)", "Sommerfeld_factor_at_300_K": 18.0, "coefficient_at_300_K_cm³_per_s": 4.6e-06, "cross_section_cm²": {"150 K": 2.2e-13, "450 K": 2.3e-13}, "its_activation_energy_near_300_K_eV": 0.01}}, "hole_capture": {"reaction": "Pb_Zn(+1) + h⁺ → Pb_Zn(+2)", "centre": "repulsive", "energy_released_eV": {"HSE06": 1.09, "DD-r²SCAN": 1.46, "HISS": 1.65, "r²SCAN": 0.14}, "barrier_on_the_curves_eV": {"HSE06": 0.01, "DD-r²SCAN": 0.07, "HISS": 0.09}, "Marcus's_barrier_eV": {"HSE06": 0.02, "DD-r²SCAN": 0.07, "HISS": 0.09, "r²SCAN": 0.1}, "emitted_light_eV": {"HSE06": 0.2, "DD-r²SCAN": 0.5, "HISS": 0.59}, "absorbed_light_that_frees_the_carrier_eV": {"HSE06": 1.93, "DD-r²SCAN": 2.37, "HISS": 2.64, "r²SCAN": 0.83}, "doubts_on_the_cross_section": "The coupling along the line is very weak, as it is where symmetry forbids it, so other vibrations, or a band just past the edge, may carry the capture.", "direct_multiphonon_cross_section_at_300_K_cm²": {"HSE06": 1.9e-20, "DD-r²SCAN": 4.3e-21, "HISS": 2.8e-21, "r²SCAN": 2.9e-22}, "its_range_among_the_hybrids_in_decades": 0.8, "in_HSE06": {"coupling_eV_per_u½Å": 0.0013, "coupling_taken_at": "Pb_Zn(+2)", "Sommerfeld_factor_at_300_K": 0.0015, "coefficient_at_300_K_cm³_per_s": 1.7e-13, "cross_section_cm²": {"150 K": 2.6e-21, "450 K": 4.4e-20}, "its_activation_energy_near_300_K_eV": 0.06}}, "agreement_between_methods": {"the_level_lies": {"in the gap's lower half": "HSE06, DD-r²SCAN, HISS and r²SCAN"}, "the_lower_barrier_on_the_curves_is": {"the hole's": "HSE06, DD-r²SCAN and HISS", "neither, within 0.05 eV or both too high": "r²SCAN"}, "the_electron's_capture_is": {"inverted": "HSE06, DD-r²SCAN, HISS and r²SCAN"}, "the_hole's_capture_is": {"inverted": "HSE06, DD-r²SCAN and HISS", "not inverted": "r²SCAN"}, "range_of_λ_among_the_hybrids_as_percent_of_its_mean": 18}, "atoms_in_HSE06": {"orbital_that_takes_the_carrier": "By Löwdin's projections at x = 0.5 and one k-point, which can make like atoms differ, it has 30% on Pb1 (mostly s), 11% on O1 (mostly p), 11% on O3 (mostly p), 11% on O2 (mostly p) and 11% on O4 (mostly p), and 5% on the half of the atoms that is furthest from the defect.", "bonds_and_near_distances_that_change_most_Å_from_+2_to_+1": ["O1–Pb1 2.052 → 2.173", "O3–Pb1 2.052 → 2.172", "O2–Pb1 2.052 → 2.171", "O4–Pb1 2.075 → 2.190", "O1–Zn2 2.082 → 2.016", "Zn1–O2 2.080 → 2.014"], "columns": "atom | place at x = 0, in Å from the defect's middle | move to x = 1, in Å | moments at x = 0 and 1, in μB | Bader charges likewise", "nearest_atoms": ["Pb1 | 0.00 0.00 0.00 | 0.00 0.00 0.06 | 0.00 0.21 | 2.03 1.65", "O1 | 0.00 -1.97 -0.59 | 0.00 -0.10 -0.04 | 0.00 0.16 | -1.19 -1.23", "O2 | 1.70 0.98 -0.58 | 0.08 0.05 -0.04 | 0.00 0.15 | -1.19 -1.23", "O3 | -1.70 0.99 -0.58 | -0.08 0.05 -0.04 | 0.00 0.16 | -1.19 -1.23", "O4 | 0.00 0.00 2.08 | 0.00 0.00 0.18 | 0.00 0.15 | -1.21 -1.24", "Zn1 | 1.68 0.97 -2.66 | -0.01 -0.01 0.03 | 0.00 0.00 | 1.31 1.31", "Zn2 | 0.00 -1.94 -2.67 | 0.00 0.01 0.03 | 0.00 0.00 | 1.31 1.31"]}, "curves_in_HSE06": {"columns": "x | Q in u½Å | the cell's energy in eV above its own minimum, of Pb_Zn(+2) | of Pb_Zn(+1). Brackets mark a point that the curve leaves out, as one charge's electrons are changing their state there or before it, and a dash one that wasn't obtained.", "points": ["-1.62 | -2.89 | 2.624 | –", "-1.23 | -2.19 | 1.422 | –", "-0.84 | -1.49 | 0.621 | (1.947)", "-0.43 | -0.77 | 0.157 | (1.242)", "0.00 | 0.00 | 0.000 | 0.627", "0.25 | 0.44 | 0.048 | 0.355", "0.50 | 0.89 | 0.184 | 0.157", "0.75 | 1.33 | 0.399 | 0.039", "1.00 | 1.78 | 0.682 | 0.000", "1.47 | 2.62 | 1.369 | 0.133", "2.01 | 3.58 | 2.298 | 0.584", "2.59 | 4.61 | (3.253) | 1.375", "3.24 | 5.77 | – | (2.530)"]}, "host_crystal": {"primitive_cell_Å": ["3.2354 0.0000 0.0000", "-1.6177 2.8020 0.0000", "0.0000 0.0000 5.2115"], "supercell_matrix": [[2, 4, -1], [1, -3, -1], [-4, -3, -1]], "nearest_image_Å": 12.4, "means_over_directions_in_r²SCAN": {"optical_permittivity": 4.36, "static_permittivity": 9.08, "mean_longitudinal_optical_phonon_meV": 70}, "masses_of_one_band_and_valley_in_HSE06": {"electron": {"density_of_states": 0.25, "harmonic_mean": 0.25}, "hole": {"density_of_states": 1.7, "harmonic_mean": 0.7}}}, "run_times": ["HSE06 relaxation and search for lower electronic states in our DFT code, 3 runs (140 atoms): 18 to 20 s each on one H100.", "HSE06 in our DFT code: both charges' relaxations, the points of both curves, and the searches for lower electronic states (140 atoms): 146 s on one H100.", "HSE06 relaxation of the perfect supercell, and band edges in the primitive cell, in our DFT code (140 atoms): 13 s on one H200.", "HSE06 electron–phonon couplings with the band edges in our DFT code (140 atoms): 114 s on one H100.", "DD-r²SCAN in our DFT code: both charges' relaxations, the points of both curves, and the searches for lower electronic states (140 atoms): 172 s on one H100.", "DD-r²SCAN relaxation of the perfect supercell, and band edges in the primitive cell, in our DFT code (140 atoms): 17 s on one H200.", "HISS in our DFT code: both charges' relaxations, the points of both curves, and the searches for lower electronic states (140 atoms): 189 s on one H100.", "HISS relaxation of the perfect supercell, and band edges in the primitive cell, in our DFT code (140 atoms): 26 s on one H200.", "r²SCAN in our DFT code: both charges' relaxations, the points of both curves, and the searches for lower electronic states (140 atoms): 711 s on 32 vCPUs (AMD EPYC 9755).", "r²SCAN relaxation of the perfect supercell, and band edges in the primitive cell, in our DFT code (140 atoms): 12 s on 32 vCPUs (AMD EPYC)."]}